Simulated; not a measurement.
{"formula": "Mn3O4", "space_group": "Pbcm", "property": "magnetic ordering temperature, exchange couplings and magnons", "method": {"name": "r²SCAN linear response, with a classical Monte Carlo", "program": "The DFT code and UppASD 6.0.2"}, "notes": ["These values belong to the calculated collinear order, which may well not be the real one, and another order would have others.", "The spins are turned slightly, with all the electrons free to relax, and the energy is mapped on E = −Σ J e·e over pairs of unit vectors, so a positive J favours parallel spins.", "The response leaves out the U with which the crystal was relaxed.", "The model leaves out anisotropy, which can hold a collinear order against a small gain.", "The Curie–Weiss temperature is much rougher than an ordering temperature, and can have the wrong sign where couplings compete.", "A coupling's neighbours are the number of such pairs that an atom of its first site has, on average.", "An element's sites are numbered as they come in the structure.", "The remaining notes are on the crystal's structure and ground state.", "The measured crystal that matches it was made under high pressure, and may be only metastable at normal pressure.", "A real form can lie above another if it is made at high pressure or temperature. DFT can also misrank two forms, as r²SCAN puts rutile above anatase, and hcp Co above bcc.", "In our tests on oxides of divalent Mn or Ni, the gap in r²SCAN with a U was mostly too narrow, by up to 1.8 eV.", "r²SCAN+U can choose the wrong magnetic order, or give one to a crystal that really has none."], "caution": "Some of these results are doubtful; see the notes after them.", "structure": {"cell": {"a": 3.026, "b": 9.818, "c": 9.613}, "sites": [["Mn", "4d", 0.1918, 0.1437, 0.25], ["Mn", "8e", 0.2952, 0.6156, 0.5694], ["O", "4c", 0.125, 0.25, 0], ["O", "4d", 0.3049, 0.7989, 0.25], ["O", "8e", 0.2966, 0.5297, 0.1117]], "relaxed_in": "r²SCAN+U (U = 1.7 eV on Mn)", "starting_structure": "a measured one from the Crystallography Open Database"}, "values": {"neel_temperature_K": null, "mean_field_temperature_K": null, "curie_weiss_temperature_K": -154, "model_keeps_the_order": false, "magnon_bandwidth_meV": null, "mean_spins_with_what_they_induce_μB": {"Mn1": 4.86, "Mn2": 3.96}, "chief_couplings": [{"pair": "Mn2–Mn2", "distance_Å": 2.91, "neighbours": 1, "spins": "opposed", "J_meV": -21.3}, {"pair": "Mn2–Mn2", "distance_Å": 2.96, "neighbours": 1, "spins": "opposed", "J_meV": -3.9}, {"pair": "Mn2–Mn2", "distance_Å": 3.03, "neighbours": 2, "spins": "opposed", "J_meV": -6.3}, {"pair": "Mn2–Mn2", "distance_Å": 3.18, "neighbours": 1, "spins": "parallel", "J_meV": -1.6}, {"pair": "Mn2–Mn2", "distance_Å": 4.23, "neighbours": 2, "spins": "parallel", "J_meV": 19.6}, {"pair": "Mn1–Mn1", "distance_Å": 3.03, "neighbours": 2, "spins": "opposed", "J_meV": -5.7}, {"pair": "Mn1–Mn2", "distance_Å": 3.1, "neighbours": 2, "spins": "opposed", "J_meV": -7.7}, {"pair": "Mn1–Mn2", "distance_Å": 3.32, "neighbours": 2, "spins": "opposed", "J_meV": -6.0}, {"pair": "Mn1–Mn2", "distance_Å": 4.11, "neighbours": 2, "spins": "parallel", "J_meV": 6.2}, {"pair": "Mn1–Mn2", "distance_Å": 4.54, "neighbours": 2, "spins": "parallel", "J_meV": -9.1}]}, "measured": ["Measured on Mn3O4 (I41/amd): Curie-Weiss temperature -663 K (fitted between 500 and 600 K, from the magnetic susceptibility, on a polycrystal).", "Measured on Mn3O4 (hausmannite, I41/amd): Curie-Weiss temperature -564 K (approximate Curie-Weiss fit at high temperature).", "Measured on Mn3O4 (spinel): Curie-Weiss temperature -564 K."], "ground_state": {"method": "r²SCAN+U", "program": "dft", "energy_above_hull_meV_per_atom": 42, "magnetic_order": "antiferromagnetic"}, "notes_on_the_results": {"notes": ["In this calculation it is an insulator.", "All of one atom's couplings add up to: Mn1 +31.3, Mn2 +79.6 meV. In such a sum each counts as positive where it favours this order. The model fades them out between 7 and 14 Å, and each sum is of the faded ones, though the chief couplings are given whole. In the model, parallel spins lie 50 meV per spin above this order, with the structure held.", "Cooled in UppASD, the model ends in a spiral or canted state, 0.72 meV per spin below this order. That gain is 2.2% of the cooled state's energy. In that state the Mn1–Mn2 pairs at 3.10 Å that are opposed in this order have a mean cosine of −0.43, and the Mn1–Mn2 pairs at 4.54 Å that are parallel in this order have a mean cosine of +0.03.", "In a classical Monte Carlo (UppASD) the cooled state orders at 176 K, against 310 K in mean field. Since that state isn't the collinear order that was calculated, neither of its temperatures is given as a value. Couplings from small turns may not hold so far from the calculated order, so they suggest only that turning some spins would lower it.", "The response is on a k-mesh of 45 points, with a smearing of 0.05 eV.", "With the same couplings, quantum spins that all had one S would have mean-field and Curie–Weiss temperatures (S + 1)/S times as large as these classical ones. But the model's moments differ in size, and if the real spins do too, no such factor holds.", "For Cr, Mn, Fe and Ni, r²SCAN's couplings are usually too strong (judging by Alaei et al., arXiv:2504.15764). Classical spins order too low, which partly hides that in the temperature.", "The remaining notes are on the crystal's structure and ground state.", "The crystal lies 42 meV per atom above another structure of this formula, a measured one (COD 9001963) in space group I4_1/amd."]}, "run_times": {"this_property": ["r²SCAN single point (56 atoms, 24 k-points, spin-polarised, light settings): 54 s on 16 vCPUs (AMD EPYC).", "r²SCAN single point with exchange couplings (56 atoms, 45 k-points, spin-polarised): 9.7 min on 16 vCPUs (Intel Xeon).", "UppASD, classical Heisenberg Monte Carlo temperature scan with the model's ground state (24 spins and 5,832 couplings per cell, supercells of some thousands of spins): 9.4 min on 2 vCPUs (AMD EPYC).", "Together these used 3.1 vCPU-hours."]}}